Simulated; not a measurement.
{"material": "amorphous Ge₁₆Sb₁₃Te₄₂Se₂₉", "family": "selector and phase-change alloys", "design": {"base": "Te", "second": "Se", "second_percent": 29, "third": "Ge", "third_percent": 16, "fourth": "Sb", "fourth_percent": 13}, "nominal_atomic_percent": {"Ge": 16.0, "Sb": 13.0, "Se": 29.0, "Te": 42.0}, "method": "One cell of this glass, which learned potentials quenched from the melt and DFT then relaxed. One cell's values scatter about the glass's. The melts were cooled under a load, which was chosen to bring six trial glasses near their measured densities. So fast a quench leaves more disorder than a real glass has, and the composition may really crystallise or unmix. VASP then calculated the cells in r²SCAN+rVV10 at one k-point, without spin. A cell counts as relaxed if no force is over 0.15 eV/Å. A learned potential proposes how the ions follow a strain or a field, and directions in which it slides are pinned. That can leave one cell's modulus a fifth too high. The moduli are Voigt's averages, an upper bound. Neighbours are counted within 0.4 Å of the sum of their covalent radii but not across four-membered rings, and their means are over the atoms. The mean bond length averages each kind of bond's median. The formation energy is from the elements' crystals and molecules, whose runs had their own cutoff and k-meshes, with no correction. The electrons' responses are plain r²SCAN's. The spectrum is of independent electrons on a finer mesh, with the empty bands raised by HSE06's shift. Tauc's line is fitted where α is 100,000 to 400,000 per cm. The index is at 1550 nm, from that spectrum alone. The index leaves out the defects' absorption, below the Tauc gap or under 0.25 eV in r²SCAN. A nearly gapless cell's index can be a fifth from the others'.", "check_against_measurements": {"summary": "Against measurements on chalcogenide films and glasses, this method's mean error, and its root-mean-square error in a change, were: density 3% low and 4% (32 cases, and 1 with no value); Young's modulus 14% low and 20% (32 cases); index 7% high and 11% (18 cases); dielectric constant κ 4% high and 24% (8 cases, and 2 with no value); Tauc gap 22% low and 29% (27 cases). Over amorphous materials of all sorts, they were 1% high and 2% for 50 bond lengths, and 1% high and 13% for 53 coordination numbers. Between like materials the Tauc gap did no better than predicting no change. There were too few cases to judge dielectric constant κ. No formation energy or thermal conductivity was compared.", "properties": {"density": {"bar": "met", "least_change_taken_as_resolved": "10%"}, "Young's modulus": {"bar": "missed, with an error in a change of 20%, against a bar of 13% and 44% for predicting no change", "least_change_taken_as_resolved": "22%"}, "refractive index": {"bar": "missed, with an error in a change of 11%, against a bar of 3.5% and 22% for predicting no change", "least_change_taken_as_resolved": "13%"}, "mean bond length": {"bar": "missed, with an error in a change of 2.7% among films, against a bar of 2% and 22% for predicting no change", "least_change_taken_as_resolved": "4%"}, "mean coordination number": {"bar": "missed, with an error in a change of 13% (15% among films), against a bar of 10% and 69% for predicting no change", "least_change_taken_as_resolved": "17%"}}, "failed": {"Tauc gap, between like materials": "an error in a change of 29%, against a bar of 9% and 24% for predicting no change"}}, "atoms_in_the_cell": {"Ge": 16, "Sb": 14, "Se": 30, "Te": 43}, "density_g_per_cm3": 5.141, "youngs_modulus_gpa": 18.426, "mean_coordination": 2.485, "mean_bond_length_angstrom": 2.619, "formation_energy_ev_per_atom": -0.059, "static_dielectric_constant": 32.603, "refractive_index": 3.568, "tauc_gap_ev": 0.891, "bulk_modulus_gpa": 15.533, "shear_modulus_gpa": 7.075, "electronic_dielectric_constant": 11.824, "hse06_gap_between_levels_at_gamma_ev": 1.115, "failures": [], "structure_from_the_learned_potential": {"cubic_cell_side_angstrom": 15.017, "positions_angstrom": {"Ge": [[5.576, 8.201, 6.703], [7.574, 11.655, 1.673], [0.833, 0.453, 8.915], [1.161, 13.325, 3.001], [1.788, 7.32, 2.961], [14.85, 10.084, 1.522], [9.504, 2.861, 3.511], [4.974, 9.181, 3.314], [6.515, 0.95, 13.2], [12.44, 4.256, 12.359], [13.308, 7.75, 3.637], [12.963, 4.849, 8.934], [5.191, 4.879, 7.951], [10.05, 2.59, 9.727], [3.382, 1.613, 6.502], [0.656, 3.228, 7.157]], "Sb": [[6.78, 11.492, 7.152], [7.795, 14.386, 9.883], [3.557, 8.564, 10.014], [4.773, 2.499, 10.688], [10.064, 6.492, 2.807], [10.339, 12.966, 2.906], [8.828, 0.323, 6.021], [6.436, 4.275, 3.561], [9.451, 3.059, 13.936], [13.118, 0.94, 1.908], [5.195, 6.164, 14.949], [3.939, 13.482, 0.23], [0.729, 5.782, 11.481], [0.178, 12.216, 9.803]], "Se": [[3.936, 6.477, 6.703], [12.02, 2.463, 13.866], [1.825, 2.619, 9.176], [13.754, 3.314, 10.629], [5.521, 2.815, 6.795], [8.232, 13.948, 1.757], [2.822, 8.957, 4.341], [7.815, 2.043, 9.238], [7.26, 5.366, 1.281], [0.871, 8.031, 0.892], [14.651, 14.661, 10.803], [5.634, 14.542, 11.542], [10.855, 4.097, 2.022], [0.102, 6.407, 4.336], [9.261, 12.869, 5.427], [13.944, 10.044, 3.737], [2.268, 3.621, 5.504], [1.721, 11.541, 1.523], [6.659, 7.999, 4.552], [6.239, 3.269, 12.734], [9.563, 10.533, 2.306], [14.737, 5.371, 7.482], [8.644, 4.545, 4.982], [13.69, 6.119, 13.139], [5.466, 0.593, 0.264], [7.402, 1.953, 2.821], [4.176, 5.009, 10.117], [10.868, 1.173, 4.4], [8.876, 0.66, 13.161], [4.406, 10.265, 6.982]], "Te": [[11.36, 14.012, 14.992], [14.26, 8.451, 10.505], [9.919, 4.653, 11.49], [2.354, 13.851, 12.961], [12.385, 7.203, 1.265], [7.115, 11.16, 9.937], [10.331, 9.449, 12.42], [0.031, 2.365, 3.546], [4.85, 8.85, 0.762], [2.367, 13.307, 5.3], [2.297, 0.362, 1.781], [2.354, 7.922, 12.525], [6.115, 14.224, 7.546], [11.424, 7.066, 5.237], [10.534, 14.194, 7.982], [3.184, 5.239, 2.401], [10.762, 10.495, 8.832], [14.234, 1.063, 6.926], [12.069, 11.853, 10.879], [4.274, 0.061, 4.27], [12.978, 10.188, 14.73], [1.733, 11.168, 12.682], [11.021, 3.77, 7.604], [1.055, 3.664, 1.193], [9.207, 11.989, 13.08], [13.543, 12.783, 13.895], [11.427, 0.494, 10.32], [7.71, 5.435, 8.153], [2.495, 1.979, 12.411], [9.097, 7.699, 14.156], [12.031, 7.277, 9.353], [6.831, 7.014, 12.706], [7.304, 8.106, 8.684], [2.438, 4.511, 13.423], [14.206, 12.641, 7.08], [13.641, 13.559, 3.32], [0.09, 0.904, 14.886], [12.784, 10.318, 6.931], [5.61, 11.698, 3.413], [4.279, 11.066, 11.105], [1.121, 9.207, 8.564], [6.854, 11.112, 14.223], [2.589, 13.563, 8.869]]}}, "structure_relaxed_by_dft": {"cubic_cell_side_angstrom": 15.13, "positions_angstrom": {"Ge": [[5.53, 8.254, 6.782], [7.672, 11.735, 1.757], [0.899, 0.434, 9.078], [1.24, 13.45, 3.089], [1.761, 7.586, 2.942], [14.832, 10.29, 1.564], [9.526, 2.809, 3.403], [4.996, 9.292, 3.374], [6.675, 1.013, 13.375], [12.55, 4.301, 12.279], [13.355, 7.872, 3.621], [13.067, 4.825, 8.792], [5.125, 4.912, 7.964], [10.25, 2.51, 9.738], [3.369, 1.375, 6.5], [0.651, 3.132, 7.203]], "Sb": [[6.809, 11.505, 7.502], [8.133, 14.524, 9.971], [3.484, 8.56, 10.089], [4.98, 2.442, 10.712], [10.165, 6.442, 2.703], [10.45, 13.067, 3.055], [8.682, 0.293, 6.023], [6.453, 4.324, 3.428], [9.631, 3.299, 14.055], [13.278, 0.824, 1.885], [5.232, 6.352, 14.961], [4.129, 13.536, 0.31], [0.843, 5.654, 11.553], [0.218, 12.344, 9.988]], "Se": [[3.816, 6.595, 6.87], [12.161, 2.58, 13.86], [1.932, 2.639, 9.172], [13.767, 3.292, 10.513], [5.318, 2.926, 6.654], [8.342, 14.024, 1.867], [2.821, 9.175, 4.355], [7.98, 1.945, 9.176], [7.27, 5.449, 1.187], [0.795, 8.259, 0.892], [14.809, 14.821, 10.964], [5.957, 14.694, 11.681], [10.995, 4.021, 1.975], [0.125, 6.697, 4.384], [9.135, 12.926, 5.444], [13.798, 10.218, 3.75], [2.098, 3.334, 5.241], [1.608, 11.73, 1.486], [6.588, 7.971, 4.611], [6.352, 3.3, 12.764], [9.69, 10.638, 2.359], [14.909, 5.321, 7.41], [8.672, 4.514, 4.857], [13.906, 6.032, 13.181], [5.431, 0.664, 0.236], [7.415, 1.997, 2.656], [4.349, 4.986, 10.219], [10.795, 1.073, 4.35], [9.028, 0.808, 13.642], [4.433, 10.356, 7.107]], "Te": [[11.657, 14.289, 0.132], [14.425, 8.329, 10.569], [10.033, 4.7, 11.452], [2.59, 13.799, 13.136], [12.511, 7.25, 1.243], [6.939, 11.067, 10.268], [10.313, 9.849, 12.607], [0.021, 2.764, 3.745], [4.853, 9.005, 0.814], [2.591, 13.279, 5.311], [2.407, 0.389, 1.944], [2.281, 7.881, 12.567], [6.162, 14.261, 7.743], [11.484, 6.968, 5.154], [10.532, 14.184, 7.778], [3.19, 5.489, 2.438], [10.734, 10.647, 8.839], [14.355, 0.967, 7.088], [11.985, 12.088, 10.852], [4.489, 15.086, 4.395], [12.96, 10.353, 14.847], [1.582, 11.261, 12.93], [11.109, 3.69, 7.527], [1.264, 3.772, 1.263], [9.174, 12.38, 13.27], [13.665, 12.869, 13.96], [11.279, 0.142, 10.4], [7.65, 5.476, 7.889], [2.645, 1.898, 12.329], [9.15, 8.068, 14.374], [12.19, 7.215, 9.361], [7.019, 7.15, 12.846], [7.211, 8.042, 8.804], [2.516, 4.309, 13.545], [14.24, 12.716, 7.233], [13.886, 13.808, 3.623], [0.285, 0.82, 0.047], [12.843, 10.382, 7.013], [5.729, 11.783, 3.51], [4.173, 11.029, 11.303], [1.087, 9.366, 8.675], [6.883, 11.367, 14.405], [2.644, 13.624, 9.058]]}}, "run_times": ["melt and quench on a learned NEP in LAMMPS, and an anneal on PET-MAD-S 1.6, 6 runs (97 to 103 atoms): 638 to 697 s each on 4 vCPUs (Intel Xeon).", "r²SCAN+rVV10 relaxation in VASP, 6 runs (97 to 103 atoms): 475 to 2,628 s each on 16 vCPUs (AMD EPYC, Intel Xeon).", "r²SCAN response to a field in VASP, with no result: 143 s on 16 vCPUs (AMD EPYC).", "r²SCAN+rVV10 elastic constants in VASP, 6 runs (97 to 103 atoms): 892 to 1,476 s each on 16 vCPUs (AMD EPYC, Intel Xeon).", "HSE06 levels in VASP, 4 runs (97 to 103 atoms): 194 to 997 s each on 16 vCPUs (AMD EPYC, Intel Xeon).", "r²SCAN optical spectrum in VASP, 4 runs (97 to 103 atoms): 585 to 870 s each on 16 vCPUs (AMD EPYC, Intel Xeon).", "r²SCAN response to a field in VASP, 3 runs (97 to 103 atoms): 2,063 to 2,217 s each on 16 vCPUs (AMD EPYC, Intel Xeon).", "r²SCAN+rVV10 force constants in VASP, 3 runs (97 to 103 atoms): 730 to 1,179 s each on 16 vCPUs (AMD EPYC)."]}